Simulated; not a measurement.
{"formula": "Pt3GaO8", "space_group": "R-3m", "property": "plasma frequency and Fermi velocity", "method": {"name": "r²SCAN+rVV10", "program": "The DFT code and BoltzTraP2 26.3.1", "known_error": "In our tests on 28 metals, its plasma frequencies missed the measured ones by 13% in the median and were mostly too high, most of all in the magnets Fe and FeSn, at 1.7 and 2.6 times the measured."}, "notes": ["BoltzTraP2 interpolated the bands from 8611 irreducible k-points. The sums over the Fermi surface are at 300 K, without spin–orbit coupling. The plasma frequency is Drude's, unscreened. All electrons are taken to have one mean free path λ, which isn't calculated. Correlations that make electrons heavier are left out.", "These are the figures of the magnetic order that is given, and can change much with that order.", "The remaining notes are on the crystal's structure and ground state.", "Without a U, r²SCAN+rVV10 can turn an insulating oxide or halide with moments into a metal.", "r²SCAN+rVV10 can give a metal moments that are too large, or that the real one lacks, and can choose the wrong order."], "values": {"plasma_frequency_eV": 0.99, "rms_fermi_velocity_1e5_m_per_s": 1.0, "resistivity_times_mean_free_path_1e-16_ohm_m2": 56.0, "lowest_plasma_frequency_eV": 0.55, "highest_plasma_frequency_eV": 1.15, "resistivity_times_mean_free_path_along_best_axis_1e-16_ohm_m2": 42.1, "resistivity_times_mean_free_path_along_worst_axis_1e-16_ohm_m2": 165, "spin_polarisation_of_current_percent": -100}, "structure": {"cell": {"a": 6.154, "c": 12.693}, "sites": [["Pt", "9d", 0.5, 0, 0.5], ["Ga", "3b", 0, 0, 0.5], ["O", "6c", 0, 0, 0.2421], ["O", "18h", 0.166, 0.834, 0.0934]], "relaxed_in": "r²SCAN+rVV10", "starting_structure": "a calculated one from the Alexandria database"}, "ground_state": {"method": "r²SCAN+rVV10", "program": "dft", "energy_above_hull_meV_per_atom": 134, "magnetic_order": "ferromagnetic", "kind_of_order_is_decided_in_this_method": false}, "notes_on_the_results": {"notes": ["The plasma frequency is 1.15 eV in the ab plane and 0.55 along c, with a root mean square of 0.99.", "The resistivity times λ is 42.1 × 10⁻¹⁶ Ω m² in the ab plane and 165 along c, with a harmonic mean of 56.0.", "The mean plasma frequency is 0.01 eV for the majority spin and 0.99 eV for the minority spin, which add in squares. In these sums the two spins have 0.00 and 0.44 states per eV and atom. With one relaxation time, the current's spin polarisation is 100%, in favour of the minority spin.", "The remaining notes are on the crystal's structure and ground state.", "The crystal's relaxation began in space group C2/m with 12 atoms in the primitive cell, and ended within 0.03 Å of the higher symmetry of space group R-3m.", "The ground state's Fermi level lies about 0.2 eV below a gap of about 2.0 eV, with 1 hole between them for every 12 atoms."]}, "run_times": {"this_property": ["r²SCAN+rVV10 single point with band energies, 23 runs (12 atoms, 648 k-points, spin-polarised): from 26 s (bands at 165 k-points) to 45 s (bands at 783 k-points) on 16 vCPUs (AMD EPYC), summing to 13 min.", "BoltzTraP2, band interpolation and Boltzmann transport, 4 runs (12 atoms, 7 bands): from 5 s (432 irreducible k-points) to 52 s (3,014 irreducible k-points) on 4 vCPUs (AMD EPYC), summing to 73 s.", "BoltzTraP2, band interpolation and Boltzmann transport (12 atoms, 7 bands, 8,611 irreducible k-points): 7.2 min on 32 vCPUs (AMD EPYC).", "Together these used 7.3 vCPU-hours."]}}